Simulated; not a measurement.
{"formula": "Ti4Rh3", "space_group": "R-3", "property": "optical response and colour of a metal", "method": {"name": "r²SCAN", "program": "dft", "known_error": "In our tests on 21 metals, its reflectance near 633 nm missed the measured one by 4 percentage points in the median, but by 19 to 28 in copper, TiN and AuAl₂, and in an earlier test by 38 in VN."}, "notes": ["The spectrum is that of independent particles, without local fields or spin–orbit coupling. The free electrons' damping isn't calculated, but taken as 0.1 eV. The transitions between bands are smeared by 0.1 eV, and their lifetimes, which would smooth peaks and dips, are left out.", "A reflectance is a flat surface's at normal incidence, and the colour is that of its mirror reflection in daylight. They and ε are means over polarisations. The film is free-standing and has that mean ε, and the sunlight is AM1.5G. The sphere is far smaller than the wavelength, and a value for a range is a mean over photon energy. The dip is the lowest clear local minimum from 390 to 750 nm, and its place is only rough.", "The lowest plasmon is taken as the first energy at which ε₁ rises through zero with an ε₂ under 2, or under 5 if that zero is sharp. The strongest peak of energy loss can lie far higher. Over 8 eV ε₁ often grazes zero, so the plasmon can be many eV wide, and another zero could have counted. Its energy hasn't been tested against measurement."], "structure": {"cell": {"a": 11.589, "c": 5.351}, "sites": [["Ti", "3a", 0, 0, 0], ["Ti", "3b", 0, 0, 0.5], ["Ti", "18f", 0.0481, 0.2384, 0.1645], ["Rh", "18f", 0.0474, 0.2382, 0.6663]], "relaxed_in": "r²SCAN", "starting_structure": "a calculated one from the Alexandria database"}, "values": {"unscreened_plasma_energy_of_free_electrons_eV": 2.92, "least_unscreened_plasma_energy_over_polarisations_eV": 2.67, "polarisation_of_plasmon_and_onset": "along c", "lowest_plasmon_eV": 10.64, "interband_onset_eV": null, "reflectance_percent": {"450 nm": 43, "550 nm": 54, "633 nm": 62, "650 nm": 63}, "permittivity_at_633_nm": {"ε1": -7.7, "ε2": 19}, "dip_in_reflectance": {"wavelength_nm": 440, "reflectance_percent": 43}, "interband_ε2": {"0.5 eV": 106, "0.75 eV": 81, "1 eV": 54, "1.25 eV": 45, "1.5 eV": 36, "2 eV": 18, "3 eV": 16, "5 eV": 12}, "plasmonic_quality_−ε1/ε2_at_633_nm": 0.4, "colour_CIELAB": {"L*": 79, "a*": 3, "b*": 11, "C*": 11}, "sunlight_absorbed_by_an_opaque_piece_percent": 37, "daylight_through_a_10_nm_film_percent": 27, "width_of_hyperbolic_range_eV": 0.0, "absorption_of_a_small_sphere_in_water_um2_per_um3": {"400 to 700 nm": 15, "700 to 1350 nm": 3.6}, "mean_interband_ε2_from_800_to_2500_nm": 61}, "ground_state": {"method": "r²SCAN", "program": "dft", "energy_above_hull_meV_per_atom": 37, "magnetic_order": "none"}, "notes_on_the_results": {"notes": ["The free electrons' plasma energy is 2.92 eV (2.7 across c and 3.4 along c). The plasmon is given for light polarised along c, where the crystal conducts best. That polarisation's ε₁ first rises through zero at 2.41 eV, but with an ε₂ of 13 that is too damped to count as a plasmon. The lowest zero that is sharp, or has little loss, is the plasmon at 10.64 eV.", "Up to 8 eV, the mean ε₂ of the transitions between bands has a local peak of 23 at 3.8 eV. For light polarised along c, the ε₂ of the transitions between bands is already over 1 at 0.3 eV, the lowest energy that is looked at, so no onset is given. A clear window, in which it stays under 1 just above the plasmon, is looked for only where the plasmon lies under 5 eV.", "Between 0.5 and 5 eV, a small sphere of it in water absorbs with its most prominent peak at 2.54 eV, where its cross-section for each volume is 18 μm² per μm³ and ε is −0.10 + 14i for the polarisation that absorbs most. By 5 eV that cross-section has risen further, to 41. The sphere's plasmon needs ε₁ near −3.5 and a small ε₂.", "From 2.42 eV to 2.54 eV, ε₁ is negative for one polarisation and positive for another, and that is the widest of several such stretches. But to count as hyperbolic it has to be larger in size than ε₂ in both, and no such range is 0.05 eV wide. Within that stretch it comes nearest at 2.47 eV, where ε is −1.1 + 14i across c and 0.99 + 13i along c."]}, "run_times": {"this_property": ["r²SCAN single point with independent-particle optics (14 atoms, 320 k-points, 235 bands, k·p interpolation between the k-points): 55 s on 16 vCPUs (AMD EPYC)."]}}